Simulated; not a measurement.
{"formula": "ZrCuSiP", "space_group": "P4/nmm", "property": "dilute substitutional solute", "of": {"solute": "Bi"}, "method": {"name": "r²SCAN supercell, relaxed in a fixed cell and corrected for its strain", "program": "our DFT code", "known_error": "In pure non-magnetic metals, plain r²SCAN missed 22 measured heats of solution by 0.13 eV on average and up to 0.5, 32 changes of volume by 0.6 Å³ and up to 3.8, with transition metals' the worst, and 18 bindings with a vacancy by 0.07 eV and up to 0.2, and all three heats at saturation were 0.3 to 0.7 eV too high; no compound was checked."}, "notes": ["One atom of Bi took the place of one of Si or P or Zr or Cu in a supercell of 64 atoms that repeats every 10.1 Å, and the atoms were relaxed in the fixed cell. Each of four unlike sites was calculated."], "caution": "Some of these results are doubtful; see the notes after them.", "structure": {"origin_choice": 2, "cell": {"a": 3.578, "c": 9.511}, "sites": [["Zr", "2c", 0.25, 0.25, 0.2713], ["Cu", "2a", 0.75, 0.25, 0], ["Si", "2b", 0.75, 0.25, 0.5], ["P", "2c", 0.25, 0.25, 0.831]], "relaxed_in": "r²SCAN", "starting_structure": "a calculated one from the Materials Project"}, "values": {"replaces": "Si", "heat_of_solution_from_its_element_eV": 2.18, "chemical_potential_of_the_replaced_atom_for_that_heat_from_its_element_eV": 0.0, "heat_of_solution_at_saturation_eV": 2.18, "change_of_volume_Å3_per_solute_atom": 13.3}, "ground_state": {"method": "r²SCAN", "program": "our DFT code", "energy_above_hull_meV_per_atom": 18, "magnetic_order": "none"}, "repeats": [{"of": "a solute", "report": ["Bi as a solute, by VASP in r²SCAN, with the atoms where our DFT code left them, and our DFT code's values in brackets: its heat of solution is 2.16 eV (2.18), its heat at saturation is 2.16 eV (2.18) and it changes the volume by 12.9 Å³ (13.3).", "Only the sites that gave those values were repeated. The repeat keeps the first calculation's atoms and supercell, so it doesn't show whether a lower form was missed, or test the supercell's size. It takes the first calculation's corrections for finer k-points and for the cell's swelling, its bulk modulus, and its chemical potentials as counted from the elements."], "run_times": {"this_calculation": ["Our DFT code, r²SCAN single point (8 atoms, 128 k-points): 4 s on 4 vCPUs (AMD EPYC)."]}}], "notes_on_the_results": {"notes": ["Its heat of solution on Si is 2.18 eV, counted from rhombohedral Bi (space group R-3m). That is for the growth of the host that favours the solute most, with a chemical potential, counted from the element at 0 K, of 0.00 eV for Si, in equilibrium with elemental Si. The heat would be 2.29 eV on P, 3.09 eV on Zr and 5.22 eV on Cu, in the growth that favours each. So those differences needn't be site preferences. The Bi prefers the site of Si to that of P by 0.36 eV where the host is grown poorest in Si or Zr or Cu, and the site of Si to that of P by 0.11 eV where it is poorest in P. None of the compounds of Bi that were calculated would form first in that growth, so the heat at saturation is the same. The higher the heat at saturation, the less dissolves.", "With the Bi on Si, relaxing moves the nearest atoms: 4 Si by 0.15 Å outwards; 4 Zr by 0.09 Å outwards. The Bi stays on the site, and as nearest neighbours has 4 Si at 2.68 Å and 4 Zr at 2.91 Å. By the cell's stress and the host's bulk modulus, each atom of Bi would swell the crystal by 13.3 Å³, or 88% of a mean atom's volume. For the fixed cell's strain, 0.06 eV has been taken off its energy there. For a large misfit, larger cells changed the heats by up to 0.2 eV in our three tests, and may change them by more. This state has no moments, and no run started with one on the solute.", "On P the Bi would change the volume by +15.9 Å³, and has 4 Cu at 2.63 Å and 4 Zr at 2.82 Å. On Zr it would change the volume by +14.4 Å³, and has 4 Si at 2.79 Å, 4 P at 2.91 Å and 4 Cu at 3.33 Å. On Cu it would change the volume by +21.7 Å³, and has 4 Cu at 2.66 Å, 4 P at 2.73 Å and 4 Zr at 3.18 Å.", "No site between the atoms was calculated. Each cell was relaxed again after the Bi had been pushed 0.3 Å off its place, so that no symmetry could hold it. That gained no more than 0.02 eV. A lower form may still have been missed. Zero-point motion and the entropy of vibrations are left out."]}, "run_times": {"this_property": ["Our DFT code, r²SCAN single point, 3 runs (8 atoms, 1,176 k-points): 15 to 17 s each on 4 vCPUs (AMD EPYC), summing to 47 s.", "Our DFT code, r²SCAN single point, 8 runs (64 atoms): from 28 s (16 k-points, spin-polarised) to 82 s (147 k-points) on 16 vCPUs (AMD EPYC), summing to 6.5 min.", "Our DFT code, r²SCAN relaxation in a fixed cell, 12 runs (64 atoms, 16 k-points): from 19 s (4 steps) to 53 s (5 steps) on 16 vCPUs (AMD EPYC), summing to 6.5 min.", "Its runs, timed or not, include those on the perfect crystal, but not any shared ones behind its elements' energies and its competing phases."]}}